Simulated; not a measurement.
{"formula": "RbCrSe2", "space_group": "R3m", "property": "magnetic ground state among collinear orders", "method": {"name": "r²SCAN", "program": "dft", "known_error": "On insulators without a U in our tests, it told rightly whether a magnet has a net moment or is an antiferromagnet in 124 of 135, missed measured ordered moments by 0.4 μB on average, and gave an order to 9 of 22 that really have none. Its competing phases and elements may have used any of our builds. Put on one zero, their energies agreed within 0.13 meV per atom in nine of ten, but about one magnetic run in fifty ended in another state."}, "notes": ["The moments are spins alone, and a site's is that within a sphere whose radius is about 0.4 of its atom's shortest bond.", "A label such as Se1 counts that element's sites, in the structure's order."], "caution": "Some of these results are doubtful; see the notes after them.", "values": {"magnetic_order": "ferromagnetic", "kind_of_order_is_decided_in_this_method": false, "net_moment_μB_per_formula_unit": 3.0, "magnetisation_T": 0.35, "site_moments_μB": {"Cr": 3.01, "Se1": -0.11, "Se2": -0.12}, "list_of_orders": [{"order": "spins opposed in none of the Cr–Cr pairs at 3.85 Å and all at 8.07 Å", "energy_meV_per_magnetic_atom": -0.7}, {"order": "parallel spins", "energy_meV_per_magnetic_atom": 0}, {"order": "spins opposed in none of the Cr–Cr pairs at 3.85 Å and half at 8.07 Å", "energy_meV_per_magnetic_atom": 0.0}, {"order": "spins opposed in 1/3 of the Cr–Cr pairs at 3.85 Å and 1/6 at 8.07 Å", "energy_meV_per_magnetic_atom": 23}]}, "structure": {"cell": {"a": 3.85, "c": 23.262}, "sites": [["Rb", "3a", 0, 0, 0], ["Cr", "3a", 0, 0, 0.1682], ["Se", "3a", 0, 0, 0.5586], ["Se", "3a", 0, 0, 0.7773]], "relaxed_in": "r²SCAN", "starting_structure": "a calculated one from the Materials Project"}, "ground_state": {"method": "r²SCAN", "program": "dft", "energy_above_hull_meV_per_atom": 0}, "notes_on_the_results": {"notes": ["By their coarse meshes of k-points, the list's energies can be several meV off.", "The magnetic order is undecided, since the lowest states are too close to rank with confidence. One of them has opposed spins and no net moment, and the values are for another.", "This is the lowest state found from seven collinear starts. The list's distances and energies, per Cr, are from rougher runs with fewer k-points, on the structure relaxed from parallel spins. With the full k-points, and relaxed only where that promised a gain, the best other state lies within 0.1 meV per Cr of it. The gap depends on the order: in r²SCAN and on the same k-points, another state, with opposed spins and no net moment, has a gap that is 0.14 eV wider. The list leaves out further states, from +51 up.", "Without a U, the gap in r²SCAN of a compound with moments on an open d shell can be several times too narrow."]}}